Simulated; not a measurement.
{"formula": "LaBr3", "space_group": "P6_3/m", "property": "infrared spectrum", "method": {"name": "r²SCAN+rVV10, from the harmonic vibrations at Γ and the Born charges, with the response to a field in r²SCAN", "program": "our DFT code", "known_error": "In our tests of r²SCAN on 200 measured infrared and Raman lines of 41 crystals, half of the frequencies were within 1.6% and nine in ten within 7%, soft ones worst, but no intensity was compared with a measurement."}, "notes": ["Only a few kinds of bond are examined in naming a mode's motion, so it may also stretch others.", "The lines are at their harmonic, transverse frequencies. Stability away from Γ wasn't calculated. Intensities are areas, averaged over directions and for a mole of the formula as it's written. A relative one has the largest as 100, and is null where symmetry forbids the line. Brackets give the direction of the field that is absorbed. Only the main shares of the kinetic energy are given.", "The remaining notes are on the crystal's structure and ground state.", "Only estimates put some other structures of this formula higher, so one may still be lower. They rest partly on a stored DFT result in VASP's r²SCAN+rVV10, shifted by a fit to the scale of our DFT code's r²SCAN+rVV10, and partly on a structure that a learned potential relaxed, and DFT didn't.", "The gap of a halide in r²SCAN+rVV10 is typically 25 to 35% too narrow, by our tests."], "structure": {"cell": {"a": 7.964, "c": 4.509}, "sites": [["La", "2c", "1/3", "2/3", 0.25], ["Br", "6h", 0.3841, 0.086, 0.25]], "relaxed_in": "r²SCAN+rVV10", "starting_structure": "a measured one from the Crystallography Open Database"}, "values": {"infrared_active_lines": 3, "strongest_line_cm-1": 120, "its_intensity_km_per_mol": 232, "total_intensity_km_per_mol": 565, "highest_polar_longitudinal_frequency_cm-1": 189, "lines": [{"frequency_cm-1": 74, "symmetry": "Bg", "relative_intensity": null, "raman_active": false, "kinetic_energy": "La 80%, Br 20%"}, {"frequency_cm-1": 76, "symmetry": "E2g", "relative_intensity": null, "raman_active": true, "kinetic_energy": "Br 65%, La 35%"}, {"frequency_cm-1": 77, "symmetry": "Bu", "relative_intensity": null, "raman_active": false, "kinetic_energy": "Br 100%"}, {"frequency_cm-1": 107, "symmetry": "E2u", "relative_intensity": null, "raman_active": false, "kinetic_energy": "Br 100%"}, {"frequency_cm-1": 109, "symmetry": "Ag", "relative_intensity": null, "raman_active": true, "kinetic_energy": "Br 100%"}, {"frequency_cm-1": 116, "symmetry": "E1g", "relative_intensity": null, "raman_active": true, "kinetic_energy": "Br 100%"}, {"frequency_cm-1": 117, "symmetry": "E1u (⊥ c)", "relative_intensity": 64, "raman_active": false, "kinetic_energy": "Br 75%, La 25%", "motion": "stretches La–Br"}, {"frequency_cm-1": 120, "symmetry": "Au (∥ c)", "relative_intensity": 100, "raman_active": false, "kinetic_energy": "La 63%, Br 37%", "motion": "stretches La–Br"}, {"frequency_cm-1": 133, "symmetry": "Ag", "relative_intensity": null, "raman_active": true, "kinetic_energy": "Br 100%"}, {"frequency_cm-1": 133, "symmetry": "E1u (⊥ c)", "relative_intensity": 80, "raman_active": false, "kinetic_energy": "Br 61%, La 39%", "motion": "stretches La–Br"}, {"frequency_cm-1": 134, "symmetry": "E2g", "relative_intensity": null, "raman_active": true, "kinetic_energy": "Br 80%, La 20%"}, {"frequency_cm-1": 138, "symmetry": "E2g", "relative_intensity": null, "raman_active": true, "kinetic_energy": "Br 55%, La 45%", "motion": "stretches La–Br"}, {"frequency_cm-1": 146, "symmetry": "Bg", "relative_intensity": null, "raman_active": false, "kinetic_energy": "Br 80%, La 20%", "motion": "stretches La–Br"}, {"frequency_cm-1": 161, "symmetry": "Bu", "relative_intensity": null, "raman_active": false, "kinetic_energy": "Br 100%"}]}, "ground_state": {"method": "r²SCAN+rVV10", "program": "our DFT code", "energy_above_hull_meV_per_atom": 0, "magnetic_order": "none"}, "notes_on_the_results": {"notes": ["By symmetry, the optical modes are 2Ag + E1g + 3E2g, seen in Raman spectra alone; Au + 2E1u, seen in infrared spectra alone; and 2Bg + 2Bu + E2u, seen in neither.", "The Born charges, as means over directions and each element's atoms, are 4.02 for La and −1.34 for Br. A line's dipole needn't follow from the mean Born charges, since their principal values run from −1.81 to −0.69 for Br."]}, "run_times": {"this_property": ["Our DFT code, r²SCAN+rVV10 finite-difference Γ-point phonons with their ground state (8 atoms, 45 k-points): 19 s on 16 vCPUs (AMD EPYC).", "Our DFT code, r²SCAN DFPT permittivity and Born charges with their ground state (8 atoms, 45 k-points, further k-points of its own for the field's response): 24 s on 4 vCPUs (Intel Xeon Platinum 8488C).", "Together these used 6.7 vCPU-minutes."]}}